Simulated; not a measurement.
{"formula": "YCuGe", "space_group": "P6_3/mmc", "property": "optical response and colour of a metal", "method": {"name": "r²SCAN", "program": "dft", "known_error": "In our tests on 21 metals, its reflectance near 633 nm missed the measured one by 4 percentage points in the median, but by 19 to 28 in copper, TiN and AuAl₂, and in an earlier test by 38 in VN."}, "notes": ["The spectrum is that of independent particles, without local fields or spin–orbit coupling. The free electrons' damping isn't calculated, but taken as 0.1 eV. The transitions between bands are smeared by 0.1 eV, and their lifetimes, which would smooth peaks and dips, are left out.", "A reflectance is a flat surface's at normal incidence, and the colour is that of its mirror reflection in daylight. They and ε are means over polarisations. The film is free-standing and has that mean ε, and the sunlight is AM1.5G. The sphere is far smaller than the wavelength, and a value for a range is a mean over photon energy.", "r²SCAN puts the filled d bands of Cu too high, so any transitions from them begin too low, in a true metal by some tenths of an eV.", "The lowest plasmon is taken as the first energy at which ε₁ rises through zero with an ε₂ under 2, or under 5 if that zero is sharp. The strongest peak of energy loss can lie far higher. Over 8 eV ε₁ often grazes zero, so the plasmon can be many eV wide, and another zero could have counted. Its energy hasn't been tested against measurement."], "caution": "The crystal's structure or ground state is in some doubt; see the notes after the results.", "structure": {"cell": {"a": 4.18, "c": 7.583}, "sites": [["Y", "2a", 0, 0, 0], ["Cu", "2c", "1/3", "2/3", 0.25], ["Ge", "2d", "1/3", "2/3", 0.75]], "relaxed_in": "r²SCAN", "starting_structure": "a calculated one from the Alexandria database"}, "values": {"unscreened_plasma_energy_of_free_electrons_eV": 2.65, "least_unscreened_plasma_energy_over_polarisations_eV": 1.8, "polarisation_of_plasmon_and_onset": "across c", "lowest_plasmon_eV": 14.72, "interband_onset_eV": null, "reflectance_percent": {"450 nm": 36, "550 nm": 49, "633 nm": 60, "650 nm": 61}, "permittivity_at_633_nm": {"ε1": -7.1, "ε2": 18}, "interband_ε2": {"0.5 eV": 7.1, "0.75 eV": 5.8, "1 eV": 43, "1.25 eV": 43, "1.5 eV": 23, "2 eV": 16, "3 eV": 8.5, "5 eV": 9.6}, "plasmonic_quality_−ε1/ε2_at_633_nm": 0.4, "colour_CIELAB": {"L*": 76, "a*": 6, "b*": 16, "C*": 17}, "sunlight_absorbed_by_an_opaque_piece_percent": 47, "daylight_through_a_10_nm_film_percent": 37, "width_of_hyperbolic_range_eV": 0.2, "absorption_of_a_small_sphere_in_water_um2_per_um3": {"400 to 700 nm": 20, "700 to 1350 nm": 3.9}, "mean_interband_ε2_from_800_to_2500_nm": 26}, "ground_state": {"method": "r²SCAN", "program": "dft", "energy_above_hull_meV_per_atom": 0, "magnetic_order": "none"}, "notes_on_the_results": {"notes": ["The free electrons' plasma energy is 2.65 eV (3.0 across c and 1.8 along c). The plasmon is given for light polarised across c, where the crystal conducts best. That polarisation's ε₁ first rises through zero at 0.60 eV, but with an ε₂ of 7.1 that is too damped to count as a plasmon. The lowest zero that is sharp, or has little loss, is the plasmon at 14.72 eV.", "Up to 8 eV, the mean ε₂ of the transitions between bands has local peaks of 59 at 1.1 eV and 11 at 3.7 eV. For light polarised across c, the ε₂ of the transitions between bands is already over 1 at 0.3 eV, the lowest energy that is looked at, so no onset is given. A clear window, in which it stays under 1 just above the plasmon, is looked for only where the plasmon lies under 5 eV.", "At 633 nm, depending on the polarisation, it reflects 63% across c and 55% along c, a contrast of 8 points.", "Between 0.5 and 5 eV, a small sphere of it in water absorbs with its most prominent peak at 2.42 eV, where its cross-section for each volume is 26 μm² per μm³ and ε is −0.42 + 8.8i. By 5 eV that cross-section has risen further, to 49. The sphere's plasmon needs ε₁ near −3.5 and a small ε₂.", "From 0.32 eV to 0.52 eV the crystal is hyperbolic: ε₁ is negative for one polarisation and positive for another, and in both larger in size than ε₂. The loss matters least at 0.44 eV, where ε is −27 + 18i across c and 30 + 15i along c. Its lower end is set by the positive ε₁, and just beyond it ε is 14 + 16i along c. Its upper end is set by the negative ε₁, and just beyond it ε is −9.5 + 9.7i across c.", "The remaining notes are on the crystal's structure and ground state.", "The crystal's relaxation began in space group P6_3mc with 6 atoms in the primitive cell, and ended within 0.03 Å of the higher symmetry of space group P6_3/mmc.", "Learned potentials relaxed some other structures of this formula and put them higher, and DFT didn't calculate them, so one may still be lower."]}, "run_times": {"this_property": ["r²SCAN single point with independent-particle optics (6 atoms, 726 k-points, 90 bands, k·p interpolation between the k-points): 63 s on 4 vCPUs (AMD EPYC)."]}}